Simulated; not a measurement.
{"conductor": "W (bcc)", "grain_boundary": "asymmetric 52.2° boundary (3 -4 0)/(2 -11 10) (Σ75)", "guest": "O", "series": ["One O atom in each repeat of the asymmetric 52.2° boundary (3 -4 0)/(2 -11 10) (Σ75) of W (bcc)"], "method_of_the_energies": "Plane-wave PAW DFT in our DFT code, at 0 K, without vibrations or spin–orbit coupling. The periodic cell has 294 atoms, and two boundaries about 16 Å apart, which an inversion makes alike. r²SCAN relaxed its atoms (to 0.015 eV/Å, on a coarser mesh, and without the program's test for saddles) and its third vector. The energies are single points on a mesh of 14 k-points in the whole zone, in a single layer along the normal, with a Gaussian smearing of 0.15 eV extrapolated to none, and with the search for lower electronic states on. Those in PBEsol and RPBE are on r²SCAN's structures, scaled evenly to each method's own bulk volume. The plane waves fade out smoothly around 540 eV in r²SCAN, 510 eV in PBEsol and 510 eV in RPBE. The segregation energy is the cost of moving the guest to the boundary from the perfect crystal, so a negative one favours the boundary. In the perfect crystal the guest has the lowest of 4 forms that r²SCAN relaxed, in holes that a learned potential proposed or in an atom's place. That cell is fixed, and has 144 sites and 64 k-points. Any of the host's atoms that are gained or lost count at the bulk's energy. The clean boundary has the same cutoffs and k-points.", "method_of_the_resistance": "Landauer transmission at zero bias between two semi-infinite perfect crystals, from plane-wave PAW DFT in our DFT code, in r²SCAN, PBEsol and LAK (the meta-GGA of Lebeda, Aschebrock and Kümmel), all on one structure. The junction's potential comes from a slab of 430 atoms, with about 15 Å or more of each crystal, k-points that span 38 Å or more, a Gaussian smearing of 0.1 eV and no search for lower electronic states. Each crystal's potential comes from a bulk run of its own. The plane waves fade out smoothly around 540 eV in r²SCAN, 510 eV in PBEsol and 570 eV in LAK. The conductance per area, G, is averaged over the electrons' energies at 300 K, with the atoms at rest, and is summed over 32 inequivalent k-points in r²SCAN, on a fixed mesh of 10×6. With G₁ and G₂ the perfect crystals' ballistic conductances, the specific resistance is 1/G − (1/G₁ + 1/G₂)/2, a formula that takes the arriving electrons' directions to be randomised. 1 fΩ m² is 10⁻¹⁵ Ω m². The junction is one boundary of the periodic cell, cut midway to the next on each side, and not relaxed again. The program's second, refined self-consistent run was left out.", "structure_found_by": "The clean boundary is the lowest that r²SCAN relaxed after a search on learned potentials. The learned potential PET-MAD relaxed one O atom in each of 248 of the boundary's holes, which gave 117 unlike sites that lie within 4 Å of its plane and beside a disturbed atom. This series takes that potential's three lowest, and others spread evenly over its ranks. This one was number 83 from the lowest, and r²SCAN relaxed it, with no annealing. The guests repeat with the cell.", "tests": "For three lone O and C atoms at such boundaries in Ru and Cu, finer meshes at the boundary changed the segregation energy by at most 0.025 eV (2.5%). A finer sum over k-points, with 15 Å of each crystal in place of 11, changed the added resistance by at most 3% of itself. Thicker grains weren't tested with a guest. Without one, grains about 1.7 times as thick changed the resistance by 7% in MoSi2, by 4% in Cu and by under 2% in seven other conductors. On 15 ordered grain boundaries in 11 conductors, 25 Å of each crystal in the slab changed the resistance by at most 0.5%. As a second code, SIESTA with TBtrans repeated 21 of our smaller general boundaries and faults in PBEsol, on the same structures and by the same formula. Of those, 9 had guests, and all were drawn at random. Our DFT code's whole resistance differed from SIESTA's by a median 0.9%, and by at most 19%.", "lab_check": "We found no usable measurement of what a known amount of an impurity adds to a boundary's resistance. On elemental metals' clean boundaries this method missed its lab check, as in earlier studies, since real polycrystals resisted up to several times as much. These energies haven't been compared with measurements.", "geometry": {"chosen": "At random, from the boundaries with unlike planes on the two sides that fit a small periodic cell, are turned by over 15° and lie over 10° from a symmetric one, leaving out those near Σ3 to Σ11. It stands for a general boundary, but isn't a draw from a real film's.", "lower grain": {"plane": "(3 -4 0)", "along_x": "[0 0 -1]"}, "upper grain": {"plane": "(2 -11 10)", "along_x": "[-1 -2 -2]"}, "disorientation_deg": 52.2, "that_smallest_equivalent_rotation's_axis_from_the_boundary's_normal_deg": 90, "sigma": 75, "largest_strain_of_either_grain_in_the_plane_percent": 0.0, "r²SCAN_lattice_constants_A": [3.169, 3.169, 3.169]}, "guests_per_nm2": 0.66, "segregation_energy_eV": {"r²SCAN": -1.0, "PBEsol": -0.88, "RPBE": -0.81}, "resistance": {"r²SCAN": {"specific_resistance_fOhm_m2": 1.67, "conductance_per_fOhm_m2": 0.3457, "perfect_crystal's_ballistic_conductance_per_fOhm_m2": {"lower grain": 0.812, "upper grain": 0.82}, "percent_of_channels_reflected": {"lower grain": 57.4, "upper grain": 57.8}, "percent_that_must_reflect_for_want_of_a_channel_at_the_same_wavevector_of_this_cell": {"lower grain": 9.0, "upper grain": 9.0}, "change_in_the_resistance_on_every_other_k_point_percent": -0.5}, "PBEsol": {"specific_resistance_fOhm_m2": 1.53, "conductance_per_fOhm_m2": 0.3777, "perfect_crystal's_ballistic_conductance_per_fOhm_m2": {"lower grain": 0.887, "upper grain": 0.899}, "percent_of_channels_reflected": {"lower grain": 57.4, "upper grain": 58.0}, "percent_that_must_reflect_for_want_of_a_channel_at_the_same_wavevector_of_this_cell": {"lower grain": 8.0, "upper grain": 9.0}, "change_in_the_resistance_on_every_other_k_point_percent": 1.3}, "LAK": {"specific_resistance_fOhm_m2": 1.99, "conductance_per_fOhm_m2": 0.2944, "perfect_crystal's_ballistic_conductance_per_fOhm_m2": {"lower grain": 0.711, "upper grain": 0.707}, "percent_of_channels_reflected": {"lower grain": 58.6, "upper grain": 58.3}, "percent_that_must_reflect_for_want_of_a_channel_at_the_same_wavevector_of_this_cell": {"lower grain": 9.0, "upper grain": 9.0}, "change_in_the_resistance_on_every_other_k_point_percent": -3.5}, "PBEsol+SOC": {"no_result": "It ran out of memory."}}, "its_range_across_methods_as_percent_of_their_mean": 26.5, "resistivity_that_one_such_boundary_across_a_line_every_10_nm_would_add_uOhm_cm": {"r²SCAN": 16.7, "PBEsol": 15.3, "LAK": 19.9}, "the_clean_boundary": {"r²SCAN_energy_J_m2": 2.64, "specific_resistance_fOhm_m2": {"r²SCAN": 1.63, "PBEsol": 1.48, "LAK": 2.01}}, "added_resistance": {"fOhm_m2": {"r²SCAN": 0.041, "PBEsol": 0.051, "LAK": -0.02}, "as_percent_of_the_clean": {"r²SCAN": 2.5, "PBEsol": 3.5, "LAK": -1.0}, "agreement": "It's within our margin of 1.5% in some of the methods.", "fOhm_m2_on_every_other_k_point": {"r²SCAN": 0.054, "PBEsol": 0.06, "LAK": 0.009}}, "the_boundary": {"about": "In r²SCAN, against the perfect crystal with as many atoms. An atom is disturbed if its dozen or so nearest neighbours lie, as a root mean square, over 0.27 Å from their places on either side. Those counts, the distances and the holes are of the host's atoms alone. A guest's neighbours reach to 1.25 times its shortest bond to another element, allowing for the atoms' sizes.", "guests": [{"height_over_the_boundary's_plane_A": 1.7, "neighbours_A": [["W", 1.98], ["W", 1.98], ["W", 2.12], ["W", 2.14], ["W", 2.19], ["W", 2.31]], "Voronoi_volume_A3": 9.5, "Bader_charge_e": -1.35}], "the_guest_in_the_bulk": {"sort": "an added atom", "neighbours_A": [["W", 1.95], ["W", 1.95], ["W", 1.96], ["W", 1.96]], "Voronoi_volume_A3": 10.2, "Bader_charge_e": -1.31}, "farthest_that_a_host_atom_moved_A": 0.38, "with_the_guests": {"repeat's_area_A2": 150.6, "excess_volume_A3_per_A2": 0.31, "disturbed_atoms_per_nm2": 31.9, "thickness_of_their_layer_A": 5.6, "change_in_pairs_within_3.83_A_per_nm2": {"W–W": -10.6}, "shortest_distances_A": {"W–W": {"here": 2.42, "in_the_bulk": 2.74}}, "roomiest_hole's_distance_to_its_atoms_A": {"here": 2.27, "in_the_bulk": 1.77}}, "clean": {"repeat's_area_A2": 150.6, "excess_volume_A3_per_A2": 0.27, "disturbed_atoms_per_nm2": 31.2, "thickness_of_their_layer_A": 5.3, "change_in_pairs_within_3.83_A_per_nm2": {"W–W": -8.0}, "shortest_distances_A": {"W–W": {"here": 2.43, "in_the_bulk": 2.74}}, "roomiest_hole's_distance_to_its_atoms_A": {"here": 2.26, "in_the_bulk": 1.77}}}, "structure": {"repeat_in_the_plane_A": [[9.507, 0.0, 0.0], [-3.169, 15.8449, 0.0]], "lower_crystal": {"fills_the_heights_below_A": 0.0, "vectors_A": [[-3.169, 0.0, 0.0], [0.0, -15.8449, 0.0], [1.5845, -2.2183, 0.3169]], "atoms_A": [["W", 2.377, 9.032, -0.158]]}, "atoms_between_A": [["W", 3.972, 6.818, 0.158], ["W", 7.143, 6.817, 0.162], ["W", 0.808, 6.819, 0.163], ["W", 5.571, 4.599, 0.466], ["W", 2.401, 4.598, 0.465], ["W", -0.766, 4.595, 0.472], ["W", 3.984, 2.367, 0.766], ["W", 0.81, 2.365, 0.768], ["W", 7.149, 2.368, 0.768], ["W", 2.376, 0.16, 1.113], ["W", 8.708, 0.16, 1.115], ["W", 5.543, 0.156, 1.126], ["W", 0.76, 13.804, 1.435], ["W", -2.407, 13.8, 1.44], ["W", 3.929, 13.795, 1.445], ["W", -0.833, 11.571, 1.739], ["W", 5.509, 11.573, 1.742], ["W", 2.34, 11.57, 1.748], ["W", 7.108, 9.335, 2.051], ["W", 0.788, 9.334, 2.056], ["W", 3.952, 9.335, 2.065], ["W", -0.767, 7.123, 2.397], ["W", 5.57, 7.13, 2.4], ["W", 2.403, 7.12, 2.404], ["W", 4.009, 4.929, 2.67], ["W", 0.837, 4.924, 2.673], ["W", 7.178, 4.926, 2.679], ["W", 2.418, 2.687, 2.949], ["W", 5.586, 2.688, 2.964], ["W", 8.737, 2.678, 2.97], ["W", 0.762, 0.466, 3.351], ["W", 7.097, 0.465, 3.364], ["W", 3.944, 0.465, 3.37], ["W", 5.484, 14.142, 3.664], ["W", -0.851, 14.133, 3.672], ["W", 2.306, 14.137, 3.684], ["W", 0.711, 11.912, 3.912], ["W", 7.06, 11.913, 3.931], ["W", 3.896, 11.889, 3.934], ["W", -0.838, 9.629, 4.198], ["W", 2.393, 9.619, 4.268], ["W", 5.514, 9.643, 4.274], ["W", 7.194, 7.404, 4.67], ["W", 4.021, 7.42, 4.673], ["W", 0.852, 7.4, 4.69], ["W", 5.657, 5.25, 4.899], ["W", 2.49, 5.227, 4.913], ["W", -0.683, 5.229, 4.92], ["W", 0.902, 3.0, 5.052], ["W", 4.076, 3.007, 5.068], ["W", 7.219, 2.998, 5.102], ["W", 2.259, 0.788, 5.607], ["W", 8.566, 0.749, 5.703], ["W", 5.426, 0.761, 5.76], ["W", 3.775, 14.439, 5.936], ["W", -2.528, 14.503, 5.991], ["W", 0.616, 14.472, 6.0], ["W", 2.202, 12.185, 6.054], ["W", 5.419, 12.264, 6.063], ["W", -0.955, 12.249, 6.117], ["W", 0.67, 9.95, 6.226], ["W", 7.082, 9.917, 6.336], ["W", 3.973, 9.907, 6.512], ["W", 5.73, 7.69, 7.042], ["W", -0.583, 7.718, 7.136], ["W", -0.499, 3.042, 7.141], ["W", 2.564, 7.567, 7.143], ["W", 4.226, 5.416, 7.145], ["W", 2.717, 3.03, 7.172], ["W", 1.035, 5.313, 7.173], ["W", 7.41, 5.51, 7.216], ["W", 5.856, 3.282, 7.25], ["W", 3.63, 12.36, 8.142], ["W", 1.889, 9.95, 8.317], ["W", -0.884, 10.543, 8.365], ["W", 6.036, 11.291, 8.38], ["W", 0.659, 12.796, 8.383], ["W", 5.014, 14.474, 8.384], ["W", -1.927, 13.526, 8.429], ["W", 2.221, 15.066, 8.465], ["W", 2.748, -0.006, 8.507], ["W", 0.113, 0.801, 8.679], ["W", 6.907, 1.423, 8.912], ["W", 4.214, 2.114, 9.163], ["W", 1.437, 3.017, 9.35], ["W", 8.292, 3.799, 9.423], ["O", 2.348, 11.667, 9.477], ["W", 2.999, 5.217, 9.495], ["W", 5.658, 4.483, 9.519], ["W", 0.371, 5.997, 9.63], ["W", 4.649, 7.399, 9.665], ["W", 7.237, 6.702, 9.666], ["W", 2.071, 8.062, 10.062], ["W", -0.538, 8.769, 10.165], ["W", 6.357, 9.516, 10.211], ["W", 3.811, 10.294, 10.356], ["W", 5.354, 12.599, 10.606], ["W", -1.552, 11.835, 10.617], ["W", 0.914, 11.004, 10.679], ["W", 2.707, 13.384, 10.702], ["W", 0.044, 14.059, 10.767], ["W", -2.589, 14.818, 10.82], ["W", 4.272, 15.546, 10.927], ["W", 4.767, 0.389, 11.061], ["W", 2.11, 1.135, 11.195], ["W", 8.954, 1.887, 11.311], ["W", 6.301, 2.609, 11.435], ["W", 3.635, 3.357, 11.561], ["W", 0.981, 4.119, 11.689], ["W", 7.832, 4.858, 11.785], ["W", 5.193, 5.598, 11.857], ["W", 2.576, 6.309, 11.985], ["W", -0.075, 7.035, 12.13], ["W", 6.804, 7.78, 12.196], ["W", 4.193, 8.523, 12.304], ["W", 1.559, 9.25, 12.477], ["W", -1.115, 9.999, 12.581], ["W", 5.805, 10.764, 12.632], ["W", 3.182, 11.513, 12.738], ["W", 0.532, 12.281, 12.88], ["W", -2.116, 13.017, 12.936], ["W", 4.764, 13.751, 13.009], ["W", 2.125, 14.484, 13.116], ["W", -0.53, 15.219, 13.217], ["W", -0.007, 0.105, 13.312], ["W", 6.848, 0.834, 13.429], ["W", 4.202, 1.568, 13.545], ["W", 1.546, 2.303, 13.66], ["W", 8.404, 3.041, 13.768], ["W", 5.753, 3.78, 13.876], ["W", 3.117, 4.515, 13.988], ["W", 0.474, 5.254, 14.105], ["W", 7.329, 5.996, 14.207], ["W", 4.7, 6.734, 14.308], ["W", 2.077, 7.468, 14.435], ["W", -0.565, 8.215, 14.532], ["W", 6.294, 8.963, 14.632], ["W", 3.68, 9.712, 14.734], ["W", 1.039, 10.457, 14.858], ["W", -1.601, 11.207, 14.95], ["W", 5.269, 11.948, 15.04], ["W", 2.638, 12.69, 15.157], ["W", -0.007, 13.437, 15.266], ["W", -2.655, 14.168, 15.357], ["W", 4.211, 14.898, 15.462], ["W", 1.565, 15.637, 15.575], ["W", 2.089, 0.524, 15.68]], "upper_crystal": {"fills_the_heights_above_A": 15.732, "vectors_A": [[-9.507, 0.0, 0.0], [3.169, -15.8449, 0.0], [-2.6408, 0.7394, 0.1056]], "atoms_A": [["W", 8.949, 1.259, 15.785]]}}, "run_times": ["relaxations of the guest in the boundary's holes, on the learned potential PET-MAD (294 atoms): 1,053 s on 32 vCPUs (AMD EPYC).", "r²SCAN relaxation of the boundary with its guest, in our DFT code (294 atoms): 808 s on 32 vCPUs (Intel Xeon).", "r²SCAN single points of the grains' perfect crystals, in our DFT code (1 atoms): 8 s on 16 vCPUs (AMD EPYC).", "r²SCAN relaxation of the clean boundary, in our DFT code (292 atoms): 333 s on 32 vCPUs (Intel Xeon).", "relaxations of the guest in the perfect crystal's holes, on the learned potential PET-MAD (145 atoms): 71 s on 32 vCPUs (AMD EPYC).", "r²SCAN relaxation of the guest in the perfect crystal, in our DFT code, 4 runs (144 to 145 atoms): 389 to 1,197 s each on 16 vCPUs (AMD EPYC, AMD EPYC 9755, Intel Xeon 6975P-C).", "r²SCAN single point of the perfect supercell, in our DFT code (144 atoms): 247 s on 16 vCPUs (Intel Xeon).", "r²SCAN single point of the guest in the perfect crystal, in our DFT code (145 atoms): 95 s on one H100.", "r²SCAN single point of the perfect supercell, in our DFT code (144 atoms): 69 s on one H100.", "PBEsol relaxation of the bulk, in our DFT code (1 atoms): 9 s on one H200.", "PBEsol single point of the guest in the perfect crystal, in our DFT code (145 atoms): 57 s on one H100.", "PBEsol single point of the perfect supercell, in our DFT code (144 atoms): 40 s on one H100.", "RPBE relaxation of the bulk, in our DFT code (1 atoms): 7 s on one H200.", "RPBE single point of the guest in the perfect crystal, in our DFT code (145 atoms): 58 s on one H100.", "RPBE single point of the perfect supercell, in our DFT code (144 atoms): 38 s on one H100.", "r²SCAN single point of the bicrystal with its guests, in our DFT code (294 atoms): 173 s on one H100.", "r²SCAN single points of the grains' perfect crystals, in our DFT code (1 atoms): 14 s on one H100.", "PBEsol single point of the bicrystal with its guests, in our DFT code (294 atoms): 91 s on one H100.", "PBEsol single points of the grains' perfect crystals, in our DFT code (1 atoms): 24 s on one H100.", "RPBE single point of the bicrystal with its guests, in our DFT code (294 atoms): 97 s on one H100.", "RPBE single points of the grains' perfect crystals, in our DFT code (1 atoms): 13 s on one H100.", "r²SCAN single point of the bicrystal, in our DFT code (292 atoms): 171 s on one H100.", "PBEsol single point of the bicrystal, in our DFT code (292 atoms): 103 s on one H100.", "RPBE single point of the bicrystal, in our DFT code (292 atoms): 94 s on one H100.", "r²SCAN transmission in our DFT code, 2 runs (429 to 430 atoms): 804 to 865 s each on one H100.", "PBEsol transmission in our DFT code, 2 runs (429 to 430 atoms): 750 to 771 s each on one H100.", "LAK transmission in our DFT code, 2 runs (429 to 430 atoms): 898 to 926 s each on one H100.", "transmission in our DFT code, with no result as it ran out of memory, 4 runs: 33 to 38 s each on one H100.", "PBEsol+SOC transmission in our DFT code, in which at least one calculation stopped for want of memory, 4 runs: 716 to 2,347 s each on 32 vCPUs (AMD EPYC, Intel Xeon).", "r²SCAN relaxation of the boundary with its guests taken out again, in our DFT code (292 atoms): 419 s on 32 vCPUs (AMD EPYC)."]}